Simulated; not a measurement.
{"series": "Capture at the levels of S_O–v_Si in α-quartz SiO₂", "what_changes": "the charge", "about": "These values are gathered from the members' own records, and the series may have further members that aren't given here. A pair of members is compared in the methods that have both. The methods disagree on it if two put it in opposite orders, each by more than any stated margin, and it's otherwise too close to tell if one is within that margin. Signs are counted likewise. A percentage is null where the mean size is within the margin. Agreement between methods doesn't show that they're right.", "quantities": [{"quantity": "the level above the valence band, in eV", "methods_and_checks": ["DFT, in supercells of 120 to 224 sites, with the screened hybrid HSE06, r²SCAN with 1/ε∞ of exact exchange (DD-r²SCAN), the middle-range hybrid HISS and plain r²SCAN. Each has its own band edges and its own curves, along the line between the two charges' minima. A small v is a vacancy. HSE06's levels passed their lab check, missing 55 measured ones, mostly in Si, Ge and GaN, by 0.13 eV on average (10% of the gap), while HISS's and r²SCAN's failed it. HSE06's differences within a host missed by 0.14 eV, nearly their own mean size, its only three in oxides were about 0.4 eV too shallow, and no gate oxide or silicon nitride was checked."], "members": [{"member": "(+2/+1)", "note": "+1 is never the stable charge. Its own record has further notes. In S_O–v_Si(+2), S has left its site. In S_O–v_Si(+1), S has left its site.", "HSE06": 4.99, "DD-r²SCAN": 6.79, "HISS": 5.82, "r²SCAN": 3.95}, {"member": "(0/-1)", "note": "-1 is never the stable charge. Its own record has further notes. In S_O–v_Si(0), S has left its site.", "HSE06": 5.61, "DD-r²SCAN": 7.37, "HISS": 6.43, "r²SCAN": 4.54}, {"member": "(-1/-2)", "note": "-1 is never the stable charge. Its own record has further notes.", "HSE06": 5.26, "DD-r²SCAN": 6.92, "HISS": 5.9, "r²SCAN": 4.43}], "agreement": {"margin": 0.03, "all methods": {"on_each_member's_sign": {"agree": 3, "disagree": 0}, "on_each_pair's_order": {"agree": 3, "disagree": 0}}, "DD-r²SCAN against HSE06": {"on_each_member's_sign": {"agree": 3, "disagree": 0}, "on_each_pair's_order": {"agree": 3, "disagree": 0}, "mean_difference": 1.74, "mean_absolute_difference_as_percent_of_the_mean_size": 32.9, "mean_absolute_difference_in_changes_between_members_as_percent_of_their_mean_size": 22.6}, "HISS against HSE06": {"on_each_member's_sign": {"agree": 3, "disagree": 0}, "on_each_pair's_order": {"agree": 3, "disagree": 0}, "mean_difference": 0.763, "mean_absolute_difference_as_percent_of_the_mean_size": 14.4, "mean_absolute_difference_in_changes_between_members_as_percent_of_their_mean_size": 30.6}, "r²SCAN against HSE06": {"on_each_member's_sign": {"agree": 3, "disagree": 0}, "on_each_pair's_order": {"agree": 3, "disagree": 0}, "mean_difference": -0.98, "mean_absolute_difference_as_percent_of_the_mean_size": 18.5, "mean_absolute_difference_in_changes_between_members_as_percent_of_their_mean_size": 38.7}}}, {"quantity": "the mean of the two charges' relaxation energies, in eV", "methods_and_checks": ["DFT, in supercells of 120 to 224 sites, with the screened hybrid HSE06, r²SCAN with 1/ε∞ of exact exchange (DD-r²SCAN), the middle-range hybrid HISS and plain r²SCAN. Each has its own band edges and its own curves, along the line between the two charges' minima. A small v is a vacancy. These missed their lab check: 20 in HSE06, mostly in GaN, were too large by 0.17 eV on average (53% of their mean), as an offset and not a factor, though changes within a host were good to 28%."], "members": [{"member": "(+2/+1)", "note": "+1 is never the stable charge. Its own record has further notes. In S_O–v_Si(+2), S has left its site. In S_O–v_Si(+1), S has left its site. HSE06's, HISS's and r²SCAN's rest on an extended curve.", "HSE06": 2.69, "DD-r²SCAN": 2.85, "HISS": 2.85, "r²SCAN": 2.54}, {"member": "(0/-1)", "note": "-1 is never the stable charge. Its own record has further notes. In S_O–v_Si(0), S has left its site.", "HSE06": 2.65, "DD-r²SCAN": 2.91, "HISS": 2.87, "r²SCAN": 2.51}, {"member": "(-1/-2)", "note": "-1 is never the stable charge. Its own record has further notes.", "HSE06": 1.83, "DD-r²SCAN": 2.04, "HISS": 1.99, "r²SCAN": 1.68}], "agreement": {"margin": 0.03, "all methods": {"on_each_member's_sign": {"agree": 3, "disagree": 0}}, "DD-r²SCAN against HSE06": {"on_each_member's_sign": {"agree": 3, "disagree": 0}, "mean_difference": 0.21, "mean_absolute_difference_as_percent_of_the_mean_size": 8.8, "mean_absolute_difference_in_changes_between_members_as_percent_of_their_mean_size": 11.6}, "HISS against HSE06": {"on_each_member's_sign": {"agree": 3, "disagree": 0}, "on_each_pair's_order": {"disagree": 0}, "mean_difference": 0.18, "mean_absolute_difference_as_percent_of_the_mean_size": 7.5, "mean_absolute_difference_in_changes_between_members_as_percent_of_their_mean_size": 7.0}, "r²SCAN against HSE06": {"on_each_member's_sign": {"agree": 3, "disagree": 0}, "on_each_pair's_order": {"disagree": 0}, "mean_difference": -0.147, "mean_absolute_difference_as_percent_of_the_mean_size": 6.1, "mean_absolute_difference_in_changes_between_members_as_percent_of_their_mean_size": 1.2}}}, {"quantity": "the classical barrier to capturing an electron, in eV, where the level is in the gap and the curves give one under 2.5", "methods_and_checks": ["DFT, in supercells of 120 to 224 sites, with the screened hybrid HSE06, r²SCAN with 1/ε∞ of exact exchange (DD-r²SCAN), the middle-range hybrid HISS and plain r²SCAN. Each has its own band edges and its own curves, along the line between the two charges' minima. A small v is a vacancy. These missed their lab check: half of 16 in HSE06 were 0.12 to 2.3 eV where the measured activation energy is under 0.09, so a high one doesn't show that the real capture is slow."], "members": [{"member": "(+2/+1)", "note": "+1 is never the stable charge. Its own record has further notes. In S_O–v_Si(+2), S has left its site. In S_O–v_Si(+1), S has left its site. HSE06's, DD-r²SCAN's, HISS's and r²SCAN's rest on an extended curve.", "HSE06": 0.02, "HISS": 0.05, "r²SCAN": 0.02}, {"member": "(0/-1)", "note": "-1 is never the stable charge. Its own record has further notes. In S_O–v_Si(0), S has left its site. r²SCAN's rests on an extended curve.", "HSE06": 0.01, "DD-r²SCAN": 0.08, "HISS": 0.0, "r²SCAN": 0.03}, {"member": "(-1/-2)", "note": "-1 is never the stable charge. Its own record has further notes.", "HSE06": 0.03, "HISS": 0.08, "r²SCAN": 0.01}]}, {"quantity": "the classical barrier to capturing a hole, in eV, where the level is in the gap and the curves give one under 2.5", "methods_and_checks": ["DFT, in supercells of 120 to 224 sites, with the screened hybrid HSE06, r²SCAN with 1/ε∞ of exact exchange (DD-r²SCAN), the middle-range hybrid HISS and plain r²SCAN. Each has its own band edges and its own curves, along the line between the two charges' minima. A small v is a vacancy. These missed their lab check: half of 16 in HSE06 were 0.12 to 2.3 eV where the measured activation energy is under 0.09, so a high one doesn't show that the real capture is slow."], "members": [{"member": "(+2/+1)", "note": "+1 is never the stable charge. Its own record has further notes. In S_O–v_Si(+2), S has left its site. In S_O–v_Si(+1), S has left its site."}, {"member": "(0/-1)", "note": "-1 is never the stable charge. Its own record has further notes. In S_O–v_Si(0), S has left its site."}, {"member": "(-1/-2)", "note": "-1 is never the stable charge. Its own record has further notes. HSE06's is not found, as too few points count."}]}]}